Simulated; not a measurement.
{"property": "core-level binding energies and their shifts (XPS)", "surface": "bare Rh(111)", "species": "Ta(NMe2)5 (pentakis(dimethylamido)tantalum), adsorbed whole. Its Ta is bonded to 2 Rh of the surface; 3 of its N are each bonded to 1 Rh of the surface; 1 of its H is bonded to 1 Rh of the surface; 1 of its C is bonded to 1 Rh of the surface.", "structure_from": "r²SCAN+rVV10 in our DFT code relaxed it, after a search with a learned potential. It's the lowest structure found in which the adsorbate stays whole, but the search also met a lower product of a reaction. In that functional it lies at -2.49 eV from the clean slab and the free adsorbate.", "series": ["Core levels after adsorption of compounds of Ta on bare Rh(111), changing the ligands", "Core levels after adsorption of Ta(NMe2)5 on the close-packed faces of bare metals, changing the metal"], "slab": "The slab was cut from the bulk crystal, with 4 atomic layers. The lowest 2 are held at the bulk's places. Here its cell has 64 Rh, Ta, 10 C, 5 N and 30 H in all, on 0.99 nm², which makes 1.01 of the added species per nm².", "definition": "A binding energy is the energy that takes one electron out of that atom's core shell, with the other electrons relaxed and the nuclei held, as in the main line of an X-ray photoelectron spectrum (XPS). It counts from the Fermi level. For a shift from a gas, the clean face's work function is added. A shift is this line less the other, so that a positive one is a higher binding energy. Its initial-state part is the change in the depth of the shell's Kohn–Sham level without a hole, and its final-state part is the rest, which is negative where the hole is better screened. Satellites, multiplets and vibrations are left out.", "method": "Plane-wave PAW DFT in VASP 6.6.1, in r²SCAN, RPBE and PBEsol, all on that one structure, with a cutoff of 450 eV, real-space projectors, Gaussian smearing of 0.15 eV, a Γ-centred 3×3 mesh, and the Coulomb kernel cut off across the vacuum. The PAW files are Rh, Ta_pv, C, N_GW and H. Each energy is the difference of two self-consistent total energies, with and without the hole (ΔSCF). The hole is spherical and has no spin, and the rest of the core is frozen. The runs have no spin. The electron goes to the Fermi level. Our own classical correction, for a charge and its mirror image with the calculated dipole, takes out the repulsion of the hole's periodic images. Charges are Bader's, from critic2, and count the hole's own. They're only a rough guide to a shift, since a hole makes its atom's basin swell, and the border between two atoms of one element moves easily. So a species' gain of Bader electrons overstates what the hole draws from the slab, most of all where its atom is bonded to the surface. A bond here is a distance within about 0.4 Å of the sum of two covalent radii.", "scale": "The calculation gives only differences, so each functional is made to match one measured line of each element, which no shift depends on: Ta 4f7/2 at 21.6 eV from the Fermi level in tantalum (as given by the X-Ray Data Booklet); N 1s at 405.52 eV in NH3 gas (as given by Jana and Herbert, 2023); C 1s at 290.84 eV in CH4 gas (as given by Wang and Chong, 2025); Rh 3d5/2 at 307.2 eV from the Fermi level in rhodium (as given by the X-Ray Data Booklet).", "known_errors": "Our lab check was on faces of metals, clean and with atoms or small molecules. r²SCAN missed 19 measured shifts of the substrate's own top atoms by 0.07 eV on average, or 20% of their mean size (RPBE by 0.06 eV and PBEsol by 0.06 eV), and by 0.1 at most, and had the right sign in 15 of the 15 of 0.2 eV or more. It missed 34 binding energies by 0.20 eV on average, or 0.05% (RPBE by 0.26 eV and PBEsol by 0.27 eV), and by 0.7 at most. In a change of those from one species or surface to another it missed by 0.29 eV, or 23% of the changes' mean size. That met our own marks. It had no case like this one, with such a species on this sort of substrate, so these values' errors may be larger. A transition metal's own line in a compound is less sure: r²SCAN missed 6 measured shifts of Ti, Cr, Fe and Co between gases by 0.45 eV on average, or 18% (HSE06 by 0.30 eV). The scale of Ta is set in a metallic crystal, and carries over to other materials less well. On such scales r²SCAN's binding energies of gases were off from measurements by -0.1 to +0.1 eV for Sn, -1.2 to -0.3 eV for Ti, -1.1 to -0.3 eV for Cr, +0.3 to +0.4 eV for Fe and +0.2 to +0.9 eV for Co (at most 0.3%), and no other element was tested. A distance between such a line and another element's has that error too, and shifts between like compounds should be surer. On the molecules by which we chose the PAW files, r²SCAN's shifts differed on average from those of all-electron PySCF, whose whole core relaxes, by 0.19 eV for Ta (6%; 3 molecules; 0.07 eV in the final-state part alone), 0.04 eV for N (1%; 8 molecules; 0.02 eV in the final-state part alone) and 0.05 eV for C (1%; 10 molecules; 0.03 eV in the final-state part alone). No all-electron calculation has tested the frozen core of Rh. In tests on Al, Cu or Ru, a line moved by 0.02 eV on average and 0.07 at most with the holes twice as far apart, at the same coverage (6 holes, in PBEsol); by 0.01 eV on average and 0.02 at most with a finer k-mesh (6 holes, in PBEsol); by 0.04 eV on average and 0.14 at most with a cutoff of 600 eV and exact projectors (6 holes, in r²SCAN). At the top of a tall species the holes' distance moved one by 0.11 eV. No thicker slab of a metal was tested. No shift of a surface species from a free molecule was checked against measurements, and such a one also has the error of the face's vacuum level. The lines are for this coverage, and include the field of the species in the other cells. In three PBEsol tests outside metals, a quarter of the coverage moved a line by 0.14 to 0.37 eV, or 14 to 27% of the species' change to the vacuum level. A line also depends on its structure: bonds 0.02 Å shorter moved one molecule's Hf 4f by 0.22 eV.", "substrate": {"about": "Its own lines are of a hole in a supercell of 64 atoms of the bulk crystal, at the slab's calculated lattice. The scales' crystals have lattices of their own, so even a pure metal's line can differ a little from the one that sets its scale.", "binding_energy_eV": {"Rh 3d5/2": {"r²SCAN": 307.22, "RPBE": 307.22, "PBEsol": 307.22}}, "clean_face's_work_function_eV": {"r²SCAN": 5.14, "RPBE": 4.97, "PBEsol": 5.29}, "work_function_with_the_species_in_r²SCAN_eV": 3.29}, "lines": [{"line": "Ta 4f7/2", "atom": "Ta1", "which_is": "Ta in Ta(NMe2)5, bonded to 5 N, and to 2 Rh of the surface", "atoms_like_it_with_itself": 1, "bond_lengths_ang": {"N": [2.07, 2.07, 2.23, 2.28, 2.34], "surface Rh": [2.69, 2.76]}, "height_over_the_clean_face's_outermost_heavy_atom_ang": 2.5, "binding_energy_eV": {"r²SCAN": 24.44, "RPBE": 24.16, "PBEsol": 24.04}, "shifts": [{"from": "free Ta(NMe2)5's Ta bonded to 5 N", "eV": {"r²SCAN": 0.2, "RPBE": 0.12, "PBEsol": 0.43}, "initial-state_part_in_r²SCAN_eV": 2.56, "final-state_part_in_r²SCAN_eV": -2.36}], "in_r²SCAN": {"bader_charge_without_and_with_the_hole_e": [2.35, 1.9], "species'_gain_of_bader_electrons_with_the_hole": 1.09, "correction_for_the_hole's_images_already_included_eV": 0.0}}, {"line": "N 1s", "atom": "N2", "which_is": "N in Ta(NMe2)5, bonded to 2 C and Ta, and to Rh of the surface", "atoms_like_it_with_itself": 3, "bond_lengths_ang": {"C": [1.47, 1.48], "Ta": [2.28], "surface Rh": [2.17]}, "height_over_the_clean_face's_outermost_heavy_atom_ang": 2.4, "binding_energy_eV": {"r²SCAN": 398.38, "RPBE": 398.39, "PBEsol": 398.54}, "shifts": [{"from": "free Ta(NMe2)5's N bonded to 2 C and Ta (the mean of 5 such atoms, at 402.88 eV in r²SCAN, which lie from 402.74 to 403.32)", "eV": {"RPBE": 0.53, "PBEsol": 0.77}, "initial-state_part_in_r²SCAN_eV": 2.93, "final-state_part_in_r²SCAN_eV": -2.3}], "in_r²SCAN": {"bader_charge_without_and_with_the_hole_e": [-1.13, -1.15], "species'_gain_of_bader_electrons_with_the_hole": 0.73, "range_of_the_like_atoms'_initial-state_shifts_from_this_one_eV": [-0.08, 0.23], "correction_for_the_hole's_images_already_included_eV": -0.01}}, {"line": "C 1s", "atom": "C3", "which_is": "C in Ta(NMe2)5, bonded to 3 H and N, and to Rh of the surface", "atoms_like_it_with_itself": 1, "bond_lengths_ang": {"H": [1.1, 1.11, 1.12], "N": [1.46], "surface Rh": [2.45]}, "height_over_the_clean_face's_outermost_heavy_atom_ang": 2.3, "binding_energy_eV": {"r²SCAN": 285.22, "RPBE": 285.18, "PBEsol": 285.15}, "shifts": [{"from": "free Ta(NMe2)5's C bonded to 3 H and N", "eV": {"RPBE": -0.44, "PBEsol": -0.2}, "initial-state_part_in_r²SCAN_eV": 2.4, "final-state_part_in_r²SCAN_eV": -2.72}], "in_r²SCAN": {"bader_charge_without_and_with_the_hole_e": [0.23, -0.8], "species'_gain_of_bader_electrons_with_the_hole": 0.64, "correction_for_the_hole's_images_already_included_eV": -0.01}}, {"line": "N 1s", "atom": "N4", "which_is": "N in Ta(NMe2)5, bonded to 2 C and Ta", "atoms_like_it_with_itself": 2, "bond_lengths_ang": {"C": [1.45, 1.45], "Ta": [2.07]}, "height_over_the_clean_face's_outermost_heavy_atom_ang": 4.5, "doubt": "With a hole in every cell the work function is under 2 eV, so the species probably draws too many electrons. In one such test, putting the holes twice as far apart cut those by 30%, and the line by 0.11 eV. The hole draws much of an electron from the slab, although it lies over 4 Å above the surface. That state may be weak in a spectrum, whose main line would then lie higher.", "binding_energy_eV": {"r²SCAN": 397.83, "RPBE": 397.85, "PBEsol": 398.01}, "shifts": [{"from": "free Ta(NMe2)5's N bonded to 2 C and Ta (the mean of 5 such atoms, at 402.88 eV in r²SCAN, which lie from 402.74 to 403.32)", "eV": {"r²SCAN": 0.08, "RPBE": -0.01, "PBEsol": 0.24}, "initial-state_part_in_r²SCAN_eV": 1.82, "final-state_part_in_r²SCAN_eV": -1.74}], "in_r²SCAN": {"bader_charge_without_and_with_the_hole_e": [-1.23, -1.17], "species'_gain_of_bader_electrons_with_the_hole": 0.82, "range_of_the_like_atoms'_initial-state_shifts_from_this_one_eV": [0.0, 0.21], "correction_for_the_hole's_images_already_included_eV": -0.1}}, {"line": "C 1s", "atom": "C5", "which_is": "C in Ta(NMe2)5, bonded to 3 H and N", "atoms_like_it_with_itself": 9, "bond_lengths_ang": {"H": [1.09, 1.1, 1.1], "N": [1.46]}, "height_over_the_clean_face's_outermost_heavy_atom_ang": 4.8, "doubt": "With a hole in every cell the work function is under 2 eV, so the species probably draws too many electrons. In one such test, putting the holes twice as far apart cut those by 30%, and the line by 0.11 eV. The hole draws much of an electron from the slab, although it lies over 4 Å above the surface. That state may be weak in a spectrum, whose main line would then lie higher.", "binding_energy_eV": {"r²SCAN": 285.68, "RPBE": 285.65, "PBEsol": 285.63}, "shifts": [{"from": "free Ta(NMe2)5's C bonded to 3 H and N", "eV": {"r²SCAN": 0.15, "RPBE": 0.03, "PBEsol": 0.27}, "initial-state_part_in_r²SCAN_eV": 1.75, "final-state_part_in_r²SCAN_eV": -1.6}], "in_r²SCAN": {"bader_charge_without_and_with_the_hole_e": [0.35, -0.75], "species'_gain_of_bader_electrons_with_the_hole": 0.74, "range_of_the_like_atoms'_initial-state_shifts_from_this_one_eV": [-0.06, 0.23], "correction_for_the_hole's_images_already_included_eV": -0.1}}, {"line": "Rh 3d5/2", "atom": "Rh6", "which_is": "surface Rh bonded to H and 9 Rh, and to C of the species", "atoms_like_it_with_itself": 1, "bond_lengths_ang": {"H": [1.91], "Rh": "2.61 to 2.76", "species C": [2.45]}, "height_over_the_clean_face's_outermost_heavy_atom_ang": 0.0, "binding_energy_eV": {"r²SCAN": 306.91, "RPBE": 306.9, "PBEsol": 306.91}, "shifts": [{"from": "the substrate's own line", "eV": {"r²SCAN": -0.31, "PBEsol": -0.31}, "initial-state_part_in_r²SCAN_eV": -0.39, "final-state_part_in_r²SCAN_eV": 0.08}], "in_r²SCAN": {"bader_charge_without_and_with_the_hole_e": [0.0, -0.11], "correction_for_the_hole's_images_already_included_eV": 0.0}}, {"line": "Rh 3d5/2", "atom": "Rh7", "which_is": "surface Rh bonded to 9 Rh, and to N and Ta of the species", "atoms_like_it_with_itself": 1, "bond_lengths_ang": {"Rh": "2.68 to 2.88", "species N": [2.13], "species Ta": [2.76]}, "height_over_the_clean_face's_outermost_heavy_atom_ang": 0.3, "binding_energy_eV": {"r²SCAN": 307.25, "RPBE": 307.21, "PBEsol": 307.19}, "shifts": [{"from": "the substrate's own line", "eV": {"r²SCAN": 0.03, "RPBE": -0.01, "PBEsol": -0.02}, "initial-state_part_in_r²SCAN_eV": -0.19, "final-state_part_in_r²SCAN_eV": 0.22}], "in_r²SCAN": {"bader_charge_without_and_with_the_hole_e": [-0.02, -0.11], "correction_for_the_hole's_images_already_included_eV": 0.0}}, {"line": "Rh 3d5/2", "atom": "Rh8", "which_is": "surface Rh bonded to 9 Rh, and to N of the species", "atoms_like_it_with_itself": 2, "bond_lengths_ang": {"Rh": "2.66 to 2.85", "species N": [2.17]}, "height_over_the_clean_face's_outermost_heavy_atom_ang": 0.3, "binding_energy_eV": {"r²SCAN": 307.07, "RPBE": 307.03, "PBEsol": 307.04}, "shifts": [{"from": "the substrate's own line", "eV": {"r²SCAN": -0.15, "RPBE": -0.19, "PBEsol": -0.18}, "final-state_part_in_r²SCAN_eV": 0.17}], "in_r²SCAN": {"bader_charge_without_and_with_the_hole_e": [0.1, -0.01], "range_of_the_like_atoms'_initial-state_shifts_from_this_one_eV": [0.0, 0.12], "correction_for_the_hole's_images_already_included_eV": 0.0}}, {"line": "Rh 3d5/2", "atom": "Rh9", "which_is": "surface Rh bonded to 9 Rh, and to Ta of the species", "atoms_like_it_with_itself": 1, "bond_lengths_ang": {"Rh": "2.66 to 2.76", "species Ta": [2.69]}, "height_over_the_clean_face's_outermost_heavy_atom_ang": 0.1, "binding_energy_eV": {"r²SCAN": 306.84, "RPBE": 306.82, "PBEsol": 306.81}, "shifts": [{"from": "the substrate's own line", "eV": {"r²SCAN": -0.38, "RPBE": -0.4, "PBEsol": -0.41}, "initial-state_part_in_r²SCAN_eV": -0.58, "final-state_part_in_r²SCAN_eV": 0.2}], "in_r²SCAN": {"bader_charge_without_and_with_the_hole_e": [-0.28, -0.34], "correction_for_the_hole's_images_already_included_eV": 0.0}}], "agreement_of_the_functionals": {"shifts_whose_sign_they_agree_on": 6, "shifts_whose_sign_they_disagree_on": 0, "other_shifts_within_0.1_eV_of_zero_in_one_or_more": 3, "their_mean_span": "0.16 eV, or 63% of the shifts' mean size"}, "clean_face's_top_atoms'_binding_energies_in_r²SCAN_eV": ["Rh bonded to 9 Rh, 0.0 Å deep: 306.79", "Rh bonded to 12 Rh, 2.2 Å deep: 307.41"], "structure": {"about": "In Å, with z along the outward normal. The atoms with lines are numbered, and the rest of the species and the slab's nearest atoms follow.", "cell_ang": [[10.714, 0.0, 0.0], [-5.357, 9.279, 0.0], [0.0, 0.0, 23.0]], "atoms": ["Ta1 0.00 0.00 0.00", "N2 -2.08 -0.91 -0.13", "C3 0.11 -3.39 -0.20", "N4 0.53 -0.39 1.97", "C5 -1.53 1.57 2.22", "Rh6 -0.53 -3.69 -2.55", "Rh7 0.85 -1.40 -2.23", "Rh8 -1.91 -1.32 -2.26", "Rh9 -0.53 0.98 -2.44", "C -1.33 2.91 0.35", "N -0.94 1.61 0.88", "H -0.97 3.72 1.00", "H -0.89 3.08 -0.64", "H -2.42 3.01 0.27", "H -1.50 0.58 2.65", "H -2.58 1.90 2.19", "H -1.02 2.27 2.89", "C 3.30 0.73 0.32", "N 2.01 1.18 -0.23", "C 1.92 2.60 0.13", "H 3.60 -0.23 -0.10", "H 3.25 0.65 1.42", "H 4.08 1.45 0.06", "H 1.85 2.73 1.22", "H 1.05 3.08 -0.31", "H 2.82 3.14 -0.21", "C -2.58 -2.04 0.69", "C -3.17 0.07 0.00", "H -1.89 -2.87 0.74", "H -3.53 -2.41 0.28", "H -2.76 -1.69 1.71", "H -4.12 -0.36 -0.34", "H -2.95 1.01 -0.53", "H -3.31 0.35 1.05", "N 0.77 -2.09 -0.22", "C 2.08 -2.35 0.43", "H 0.78 -4.17 -0.62", "H -0.89 -3.36 -0.70", "H -0.11 -3.74 0.82", "H 1.93 -2.98 1.32", "H 2.74 -2.90 -0.26", "H 2.56 -1.44 0.74", "C 0.22 -1.60 2.71", "C 1.12 0.54 2.91", "H -0.23 -2.36 2.08", "H 1.11 -2.02 3.20", "H -0.49 -1.37 3.52", "H 0.51 0.64 3.82", "H 2.11 0.18 3.23", "H 1.24 1.53 2.47", "Rh -3.22 0.98 -2.55", "Rh 2.13 0.98 -2.34", "Rh -1.87 3.28 -2.56", "Rh 0.81 3.31 -2.56", "Rh -1.86 -5.99 -2.56", "Rh 2.19 -3.70 -2.58", "Rh -4.57 -1.37 -2.55", "Rh -1.85 -2.88 -4.64", "Rh -0.53 -5.22 -4.69", "Rh 0.81 -2.89 -4.69", "Rh -0.52 -0.59 -4.60", "Rh 3.51 -1.36 -2.54", "Rh 0.81 -6.01 -2.56", "Rh 0.81 1.71 -4.67", "Rh -3.23 -3.66 -2.55", "Rh -1.86 1.71 -4.70", "Rh -0.54 -8.31 -2.55", "Rh 2.12 -0.59 -4.61", "Rh -3.18 -0.60 -4.68", "Rh 4.84 -3.67 -2.56"]}, "run_times": ["the ground state of a slab in VASP, in PBEsol and then RPBE and then r²SCAN (110 atoms): 3,287 s on 16 vCPUs (Intel Xeon).", "a core hole of a slab in VASP, in PBEsol and then RPBE and then r²SCAN, 9 runs (110 atoms): 2,428 to 4,431 s each on 16 vCPUs (AMD EPYC)."]}